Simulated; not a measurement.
{"formula": "Be3Mn4Si3O12Se", "space_group": "P-43n", "property": "lattice thermal conductivity", "of": {"temperature_K": 300}, "method": {"name": "the phonons' Boltzmann equation with three-phonon, four-phonon and isotope scattering but none by spins, and wave-like tunnelling between branches, on forces from r²SCAN+U", "program": "The DFT code, phono3py 4.13 and FourPhonon 1.3, with our own scripts for the force constants", "known_error": "In our test of r²SCAN near 300 K on 44 crystals that are bonded in three dimensions, it lay typically 13% above single crystals' measured values and 50% above polycrystals', and one in ten was off by a factor of 2. None of those was a metal or a magnet, or held hydrogen."}, "notes": ["The conductivity is a mean over directions, for the perfect lattice as it is at 0 K, whether or not that survives to this temperature.", "The force constants were fitted to the forces in 32 randomly displaced supercells, with Born charges found by perturbation theory with PBEsol+U, on the crystal as relaxed in that, with a U of 3.9 eV on Mn.", "The strongest bonds set the cubic forces' share, which says little of a loosely held atom.", "The carriers' medians are weighted by the heat that each mode carries, and that of the free path needn't be the product of the other two. These medians follow whichever modes still carry the heat, so more scattering can raise them.", "Branches are counted from the lowest at each wavevector.", "The phonons' mesh has 125 wavevectors, and a listed mode's share of the heat is that of all its equivalent wavevectors together. The modes nearest Γ also stand for the longer waves that the mesh misses, so their shares, and those of the lowest frequencies, depend on the mesh.", "Tunnelling between branches is in the conductivity, and is left out of the shares of the heat and of the medians.", "The crystal is taken as perfectly ordered, and any mixing of its elements on one kind of site, as in a solid solution, would usually lower the conductivity, and greatly if their masses differ widely.", "The heat capacity and the diffusivity too are the vibrations' alone.", "Wavevectors q are in the reciprocal axes of the conventional cell.", "The remaining notes are on the crystal's structure and ground state.", "In our tests on oxides, the gap in r²SCAN with a U missed measured ones by 0.5 eV on average, and was about as often too wide as too narrow.", "r²SCAN+U can choose the wrong magnetic order, or give one to a crystal that really has none."], "structure": {"cell": {"a": 8.351}, "sites": [["Be", "6c", 0.25, 0.5, 0], ["Mn", "8e", 0.1774, 0.1774, 0.1774], ["Si", "6d", 0.25, 0, 0.5], ["O", "24i", 0.0793, 0.3578, 0.6425], ["Se", "2a", 0, 0, 0]], "relaxed_in": "r²SCAN+U (U = 1.7 eV on Mn)", "starting_structure": "a calculated one from the Materials Project"}, "values": {"conductivity_W_per_m_K": 10, "isotopically_pure_conductivity_W_per_m_K": 10, "conductivity_in_100_nm_grains_W_per_m_K": 4.5, "frequency_below_which_heat_is_carried_in_100_nm_grains_cm-1": {"50%": 72, "90%": 201}, "percent_of_heat_by_the_lowest_three_branches_in_100_nm_grains": 51, "lattice_thermal_diffusivity_mm2_per_s": 4.7, "isochoric_heat_capacity_MJ_per_m3_K": 2.15, "heat_carriers": {"median_free_path_nm": 170, "median_speed_km_per_s": 3.2, "median_lifetime_ps": 36, "percent_of_heat_capacity_that_carries_half_the_heat": 0.37}, "frequency_below_which_heat_is_carried_cm-1": {"50%": 50, "90%": 136}, "percent_of_heat_by_frequency_cm-1": {"0 to 40": 32, "40 to 60": 32, "60 to 80": 18, "80 to 100": 2, "100 to 120": 3, "120 to 140": 4, "140 to 160": 2, "160 to 180": 2, "180 to 200": 2, "over 200": 4}, "percent_of_heat_by_branch": {"1": 31, "2": 28, "3": 14, "4": 1, "5": 6, "6": 1, "7 to 138": 18}, "modes_that_carry_the_most_heat": [{"branch": 3, "at": "q = (1/5, 0, 0)", "equivalent_wavevectors": 6, "frequency_cm-1": 56, "speed_km_per_s": 6.7, "lifetime_ps": 38, "percent_of_heat": 11.2}, {"branch": 1, "at": "q = (1/5, 0, 0)", "equivalent_wavevectors": 6, "frequency_cm-1": 31, "speed_km_per_s": 3.7, "lifetime_ps": 120, "percent_of_heat": 10.6}, {"branch": 2, "at": "q = (1/5, 0, 0)", "equivalent_wavevectors": 6, "frequency_cm-1": 31, "speed_km_per_s": 3.7, "lifetime_ps": 120, "percent_of_heat": 10.6}, {"branch": 1, "at": "q = (1/5, 1/5, 0)", "equivalent_wavevectors": 12, "frequency_cm-1": 36, "speed_km_per_s": 3.1, "lifetime_ps": 96, "percent_of_heat": 10.3}, {"branch": 2, "at": "q = (1/5, 1/5, 0)", "equivalent_wavevectors": 12, "frequency_cm-1": 43, "speed_km_per_s": 3.4, "lifetime_ps": 58, "percent_of_heat": 7.5}, {"branch": 5, "at": "q = (1/5, 1/5, 0)", "equivalent_wavevectors": 12, "frequency_cm-1": 79, "speed_km_per_s": 5.5, "lifetime_ps": 18, "percent_of_heat": 6.1}, {"branch": 1, "at": "q = (2/5, 1/5, 0)", "equivalent_wavevectors": 24, "frequency_cm-1": 58, "speed_km_per_s": 2.5, "lifetime_ps": 31, "percent_of_heat": 3.5}, {"branch": 1, "at": "q = (1/5, 1/5, 1/5)", "equivalent_wavevectors": 8, "frequency_cm-1": 47, "speed_km_per_s": 3.1, "lifetime_ps": 54, "percent_of_heat": 3.4}], "heat_capacity_weighted_anharmonic_linewidth_percent_of_frequency": 1.1, "cubic_forces_at_classical_thermal_displacements_percent_of_harmonic": 15, "four_phonon_percent_of_heat_carrying_phonons_scattering": 7, "tunnelling_percent_of_conductivity": 6}, "ground_state": {"method": "r²SCAN+U", "program": "dft", "energy_above_hull_meV_per_atom": 0, "magnetic_order": "antiferromagnetic"}, "notes_on_the_results": {"notes": ["The forces are those of the antiferromagnetic state that was calculated, at 0 K. Its spins then have less symmetry than the crystal, so the fit averages the force constants over their domains, and misses the harmonic forces by 0.2%. Heat that the spins carry is left out, and so is their scattering of phonons. That scattering would lower the lattice's part, above all where the spins are disordered. In our test at 300 K, MnF₂, MnO and MnTe, and NiO and Fe₂O₃ with a U, came out at 0.7 to 1.4 times their measured conductivities, but Cr₂O₃ at 3.4 times.", "The conductivity would be 7% higher without four-phonon scattering, and unchanged in the relaxation-time approximation.", "Our own correction for the longest sound waves, which phono3py's mesh samples poorly, gives 22% of the conductivity.", "The grains' walls are taken to scatter every phonon. The conductivity in grains includes 0.56 W/(m K) of tunnelling, which was calculated again with the walls' scattering added to the modes' widths.", "Tunnelling isn't calculated again for the mean values without four-phonon scattering and with one isotope of each element, but is held at 0.57 W/(m K).", "By the fitted force constants, the lowest optical mode at Γ is 76 cm⁻¹, with 48% of its kinetic energy on Se and 45% on Mn; and the lowest mode of the waves that double the cell, at M, is 65 cm⁻¹, with 40% of its kinetic energy on Se, 39% on Mn and 15% on O. A mode can be low because its atoms are heavy, so these shares needn't show which atom is held most loosely.", "A separate calculation of its harmonic spectrum, by frozen waves, found no imaginary mode at its own wavevectors."]}, "run_times": {"this_property": ["Drawing of randomly displaced supercells: 3 s on 4 vCPUs (AMD EPYC).", "r²SCAN+U single point, 36 runs (spin-polarised): from 17 s (138 atoms, 1 k-point) to 2.1 min (230 atoms, 4 k-points) on 16 vCPUs (AMD EPYC), summing to 28 min.", "PBEsol+U single point, 2 runs (46 atoms, spin-polarised): 19 s (3×3×3 k-mesh) and 44 s (5×5×5 k-mesh) on 16 vCPUs (AMD EPYC).", "PBEsol+U relaxation (46 atoms, 3×3×3 k-mesh, spin-polarised, 5 steps): 33 s on 16 vCPUs (AMD EPYC).", "PBEsol+U single point with band energies, 2 runs (46 atoms, 5×5×5 k-mesh, spin-polarised): 78 s (bands at 31 k-points) and 99 s (bands at 71 k-points) on 16 vCPUs (AMD EPYC).", "PBEsol+U DFPT permittivity and Born charges with their ground state (46 atoms, 3×3×3 k-mesh, further k-points of its own for the field's response, spin-polarised): 2.1 min on 16 vCPUs (AMD EPYC).", "phono3py and FourPhonon, phonon Boltzmann transport with three-phonon scattering and randomly sampled four-phonon processes, after a fit of force constants to given forces (46 atoms, 125 three-phonon q-points): 3.3 min on 16 vCPUs (Intel Xeon).", "Together these used 10 vCPU-hours."]}}